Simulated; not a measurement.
{"formula": "Ni15CuAl4", "space_group": "P4/mmm", "property": "electric field gradients and quadrupole couplings", "method": {"name": "r²SCAN", "program": "our DFT code", "known_error": "In our tests on 74 crystals, none a known magnet or with a U, 83 quadrupole couplings lay typically 10% from the measured ones, but small ones can be far off, and in four salts with nearly degenerate d orbitals Fe's Mössbauer splittings were mostly 1.6 to 3 times too large."}, "notes": ["The gradients are for atoms at rest. Vzz is the tensor's principal value of largest size. A coupling is the size of eQVzz/h, for the isotope's tabulated quadrupole moment Q (Stone, IAEA, INDC(NDS)-0833, 2021). A site's number counts its element's sites in the structure's order.", "The gradients are those of the magnetic state, whose order, uneven filling of the orbitals or slight distortion can give a site a gradient or an asymmetry that the structure's symmetry forbids. Where it makes a site's atoms differ, the largest is given. An NQR line leaves out the hyperfine field of that order, which would split it.", "The remaining notes are on the crystal's structure and ground state.", "r²SCAN can give a metal moments that are too large, or that the real one lacks, and can choose the wrong order."], "caution": "Some of these results are doubtful; see the notes after them.", "structure": {"cell": {"a": 3.522, "c": 17.601}, "sites": [["Ni", "1a", 0, 0, 0], ["Ni", "2e", 0, 0.5, 0.5], ["Ni", "2g", 0, 0, 0.1993], ["Ni", "2g", 0, 0, 0.3997], ["Ni", "4i", 0, 0.5, 0.0989], ["Ni", "4i", 0, 0.5, 0.2993], ["Cu", "1c", 0.5, 0.5, 0], ["Al", "2h", 0.5, 0.5, 0.1989], ["Al", "2h", 0.5, 0.5, 0.3999]], "relaxed_in": "r²SCAN", "starting_structure": "a calculated one from the Alexandria database"}, "values": {"sites": {"Ni1": {"Vzz_1e21_V_per_m2": 1.35, "asymmetry": 0.0, "isotope": "61Ni", "quadrupole_coupling_size_MHz": 5.3, "highest_NQR_line_MHz": 2.65}, "Ni2": {"Vzz_1e21_V_per_m2": -1.52, "asymmetry": 0.1, "isotope": "61Ni", "quadrupole_coupling_size_MHz": 5.97, "highest_NQR_line_MHz": 2.99}, "Ni3": {"Vzz_1e21_V_per_m2": -1.34, "asymmetry": 0.0, "isotope": "61Ni", "quadrupole_coupling_size_MHz": 5.25, "highest_NQR_line_MHz": 2.62}, "Ni4": {"Vzz_1e21_V_per_m2": -1.58, "asymmetry": 0.0, "isotope": "61Ni", "quadrupole_coupling_size_MHz": 6.19, "highest_NQR_line_MHz": 3.1}, "Ni5": {"Vzz_1e21_V_per_m2": -0.11, "asymmetry": 0.15, "isotope": "61Ni", "quadrupole_coupling_size_MHz": 0.441, "highest_NQR_line_MHz": 0.221}, "Ni6": {"Vzz_1e21_V_per_m2": -1.54, "asymmetry": 0.09, "isotope": "61Ni", "quadrupole_coupling_size_MHz": 6.02, "highest_NQR_line_MHz": 3.01}, "Cu": {"Vzz_1e21_V_per_m2": -0.29, "asymmetry": 0.0, "Vzz_axis": "along c", "isotope": "63Cu", "quadrupole_coupling_size_MHz": 1.53, "highest_NQR_line_MHz": 0.764}, "Al1": {"Vzz_1e21_V_per_m2": -0.12, "asymmetry": 0.0, "isotope": "27Al", "quadrupole_coupling_size_MHz": 0.416, "highest_NQR_line_MHz": 0.125}, "Al2": {"Vzz_1e21_V_per_m2": -0.01}}}, "ground_state": {"method": "r²SCAN", "program": "our DFT code", "energy_above_hull_meV_per_atom": 16, "magnetic_order": "ferromagnetic"}, "notes_on_the_results": {"notes": ["By Löwdin's projections, Cu's d orbitals hold 9.72 electrons, and dxy + dx²−y² − (dxz + dyz)/2 − dz² is −0.01, with z along the axis of Vzz. These counts move charge from anions to cations, so they compare only between sites with like neighbours, and to about 0.03 electron. A positive imbalance makes Vzz more positive, but uneven p orbitals, which aren't counted, often outweigh it.", "The gradient at Ni1, Ni2, Ni3, Ni4, Ni5 and Ni6 is less sure than the known error says. In our repeats of gradients over 0.3 × 10²¹ V/m² that passed our other checks, our DFT code's and VASP's sizes differed by over a quarter at 17 of 48 sites of Ni and 12 of 44 of Ir, against 4% of all others.", "At Ni1, Ni2, Ni3, Ni4, Ni5, Ni6, Al1 and Al2, a coarser mesh of k-points may change the gradient by up to a quarter, or by 0.04 × 10²¹ V/m² where it is small.", "At Al2 the asymmetry comes out as 0.00, and 27Al's coupling and highest NQR line as 0.042 and 0.013 MHz. Only Vzz is given as a value, and it shows only that the gradient is near zero, since in a metal so small a one may be mostly the k-mesh's noise."]}, "run_times": {"this_property": ["Our DFT code, r²SCAN single point with electric field gradients, 2 runs (20 atoms, spin-polarised): 48 s (392 k-points) and 67 s (900 k-points) on 16 vCPUs (AMD EPYC).", "Our DFT code, r²SCAN single point (20 atoms, 968 k-points, spin-polarised): 1.9 min on 16 vCPUs (AMD EPYC).", "Together these used 60 vCPU-minutes."]}}